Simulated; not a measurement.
{"formula": "LiZnCl3", "space_group": "Cmc2_1", "property": "relaxed structure and formation energy", "method": {"name": "r²SCAN+rVV10", "program": "dft", "known_error": "On layered crystals in our tests, it missed measured formation enthalpies by 0.08 eV per atom and volumes by 1.9% on average. Its competing phases and elements may have used any of our builds. Put on one zero, their energies agreed within 0.13 meV per atom in nine of ten, but about one magnetic run in fifty ended in another state."}, "notes": ["The hull is built from a list of measured and predicted phases of these elements, in the same method. Most of those were relaxed by a learned potential and then loosely by DFT, which in a few left the potential's cell as it was.", "A label such as Cl1 counts that element's sites, in the structure's order.", "The formation energy is relative to bcc Li, hcp Zn and Cl₂ molecules.", "Our list of phases has no other structure of this formula, so none was compared.", "The gap of a halide in r²SCAN+rVV10 is typically 25 to 35% too narrow, by our tests."], "structure": {"cell": {"a": 3.667, "b": 19.07, "c": 6.088}, "sites": [["Li", "4a", 0, 0.1768, 0], ["Zn", "4a", 0, 0.3881, 0.0497], ["Cl", "4a", 0, 0.0567, 0.6956], ["Cl", "4a", 0, 0.2826, 0.2286], ["Cl", "4a", 0, 0.3863, 0.6863]], "relaxed_in": "r²SCAN+rVV10", "before_relaxation": {"source": "a calculated one from the Alexandria database", "space_group": "Cmc2_1", "cell": {"a": 3.687, "b": 21.296, "c": 6.297}, "sites": [["Li", "4a", 0, 0.1892, 0], ["Zn", "4a", 0, 0.3821, 0.0306], ["Cl", "4a", 0, 0.0638, 0.6531], ["Cl", "4a", 0, 0.2871, 0.2143], ["Cl", "4a", 0, 0.3703, 0.6753]]}}, "values": {"formation_energy_eV_per_atom": -1.701, "energy_above_hull_meV_per_atom": 8, "cohesive_energy_eV_per_atom": 3.15, "band_gap_eV": 4.94, "gap_is_direct": true, "least_direct_gap_eV": 4.94, "density_g_per_cm3": 2.79, "volume_Å3_per_atom": 21.28, "magnetic_order": "none", "dimensions_of_bonding": 2, "is_polar": true, "nearest_neighbours_Å": {"Zn–Cl": 2.21, "Li–Cl": 2.45}, "neighbours": {"Li": "6 Cl (5 at 2.45 to 2.59 and 1 at 2.95 Å) [LiCl₆ octahedron, uneven bonds, angles 80 to 98°]", "Zn": "4 Cl (1 at 2.21 and 3 at 2.29 Å) [ZnCl₄ tetrahedron, angles 103 to 118°]", "Cl1": "2 Zn at 2.29 Å (106° apart) and 1 Li at 2.95 Å", "Cl2": "1 Zn at 2.29 Å and 3 Li (1 at 2.45 and 2 at 2.59 Å)", "Cl3": "1 Zn at 2.21 Å and 2 Li at 2.47 Å"}, "shortest_distances_of_other_pairs_Å": {"Li–Zn": 3.52, "Li–Li": 3.67, "Zn–Zn": 3.67}, "lowest_mixture_of_other_formulas": [{"formula": "Li2ZnCl4", "space_group": "Fd-3m", "share_of_atoms": 0.7, "formation_energy_eV_per_atom": -1.831, "structure_is_from": "the Materials Project"}, {"formula": "ZnCl2", "space_group": "P4_2/nmc", "share_of_atoms": 0.3, "formation_energy_eV_per_atom": -1.424, "structure_is_from": "the Materials Project"}], "energy_above_that_mixture_meV_per_atom": 8}, "notes_on_the_results": {"notes": ["DFT reaches this structure both by itself and after a learned potential has taken the relaxation's first steps. No distortion of lower symmetry was looked for, except any that an order of spins or orbitals brings, so the crystal may be unstable against one.", "Through its 6 Cl, Li shares edges with 2 Li and 2 Zn, and corners with 4 Li (Li–Cl–Li 128°) and 3 Zn. Through its 4 Cl, Zn shares edges with 2 Li, and corners with 3 Li and 2 Zn (Zn–Cl–Zn 106°).", "The strongest bonds, judged by their lengths, form layers, and the shortest contact between those is Cl–Cl at 3.73 Å.", "No moments survive from a start with parallel spins.", "The band gap is direct, at Γ."]}, "run_times": {"relaxation_and_ground_state": ["The learned potential PET-MAD, first guess at the structure, which DFT may not use (10 atoms): 10 s on 4 vCPUs (AMD EPYC).", "r²SCAN+rVV10 single point, 2 runs (10 atoms, 40 k-points, spin-polarised): 19 to 22 s each on 4 vCPUs (Intel Xeon Platinum 8488C).", "r²SCAN+rVV10 relaxation (10 atoms, 40 k-points, 8 steps): 10 s on 16 vCPUs (AMD EPYC).", "r²SCAN+rVV10 relaxation, 2 runs (10 atoms): 3 s (240 k-points, 2 steps) and 4 s (36 k-points, 8 steps) on one H100 GPU.", "r²SCAN+rVV10 relaxation (10 atoms, 36 k-points, 2 steps): 5 s on 4 vCPUs (AMD EPYC).", "r²SCAN+rVV10 single point with band energies, 2 runs (10 atoms, 40 k-points): 9 s (bands at 62 k-points) and 9 s (bands at 4 k-points) on 4 vCPUs (Intel Xeon).", "Together these used 7.6 vCPU-minutes and 7 s of an H100."]}}